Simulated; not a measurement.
{"formula": "Ba2SiS4", "space_group": "Pnma", "property": "electronic permittivity and Born charges", "method": {"name": "HSE06 perturbation theory, with the ions held, on the structure from r²SCAN+rVV10", "program": "dft", "known_error": "In our tests of HSE06 on 19 crystals without moments, the electronic permittivity was typically 2% from the measured one, and at worst 35% too low."}, "notes": ["Those differ slightly, which adds to the error of any difference between the runs, and can by itself fail a check.", "The indices and the reflectance, at normal incidence, hold well below the gap and above the vibrations, and the polarisability is by Clausius and Mossotti's relation. A single permittivity is a mean over directions, and the single index and the reflectance follow from the mean electronic permittivity. The principal indices are listed lowest first, and the birefringence is their spread.", "Tensors have x along a and y in the plane of a and b, and a Born tensor is that of the atom at its site's listed position, with a row for each direction of the field. An element's sites are numbered in the structure's order.", "The structure's stability wasn't tested in HSE06.", "The remaining notes are on the crystal's structure and ground state.", "The gap in r²SCAN+rVV10 is typically 20 to 30% too narrow, by our tests."], "caution": "Some of these results are doubtful; see the notes after them.", "values": {"electronic_permittivity": 4.64, "refractive_index": 2.15, "principal_refractive_indices": [2.117, 2.171, 2.171], "birefringence": 0.054, "reflectance_below_the_gap": 0.134, "electronic_polarisability_Å3_per_formula_unit": 23.7, "electronic_permittivity_tensor": [[4.71, 0, 0], [0, 4.71, 0], [0, 0, 4.48]], "born_charges_e": [{"site": "Ba1", "mean": 2.8, "tensor": [[2.85, 0, 0.05], [0, 2.7, 0], [-0.01, 0, 2.87]]}, {"site": "Ba2", "mean": 2.82, "tensor": [[3.12, 0, -0.05], [0, 2.78, 0], [-0.03, 0, 2.56]]}, {"site": "Si", "mean": 2.72, "tensor": [[2.87, 0, 0.16], [0, 2.91, 0], [0.15, 0, 2.37]]}, {"site": "S1", "mean": -2.06, "tensor": [[-2.97, 0, 0], [0, -1.61, 0], [0.07, 0, -1.59]]}, {"site": "S2", "mean": -2.12, "tensor": [[-1.91, 0, -0.34], [0, -1.77, 0], [-0.29, 0, -2.68]]}, {"site": "S3", "mean": -2.08, "tensor": [[-1.98, 0.23, 0.18], [0.3, -2.5, -0.46], [0.09, -0.47, -1.76]]}]}, "structure": {"cell": {"a": 8.924, "b": 6.758, "c": 12.035}, "sites": [["Ba", "4c", 0.0204, 0.25, 0.1709], ["Ba", "4c", 0.367, 0.25, 0.911], ["Si", "4c", 0.2677, 0.25, 0.5759], ["S", "4c", 0.003, 0.25, 0.9024], ["S", "4c", 0.1911, 0.25, 0.409], ["S", "8d", 0.1747, 0.5058, 0.6475]], "relaxed_in": "r²SCAN+rVV10", "starting_structure": "a calculated one from the Materials Project"}, "ground_state": {"method": "r²SCAN+rVV10", "program": "dft", "energy_above_hull_meV_per_atom": 0, "magnetic_order": "none"}, "notes_on_the_results": {"notes": ["The field's k-mesh was a little too coarse. So HSE06's response is corrected by two thirds of the change that r²SCAN shows from that mesh to a converged one, since HSE06's electronic permittivity changed by about that share in our tests. Uncorrected, the mean electronic permittivity is 4.51."]}, "run_times": {"this_property": ["HSE06 single point (28 atoms, 4 k-points): 15 s on 16 vCPUs (AMD EPYC).", "HSE06 DFPT permittivity and Born charges with their ground state (28 atoms, 4 k-points): 11 min on 32 vCPUs (AMD EPYC).", "r²SCAN DFPT permittivity and Born charges with their ground state (28 atoms, 4 k-points): 63 s on 16 vCPUs (AMD EPYC).", "r²SCAN DFPT permittivity and Born charges with their ground state (28 atoms, 18 k-points, 18-point k-mesh for the density and further k-points of its own for the field's response): 80 s on 16 vCPUs (AMD EPYC).", "Together these used 6.7 vCPU-hours."]}}